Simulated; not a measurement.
{"material": "amorphous SiO₂/largely crystalline HfO₂ with an oxide layer of 75% Y and 25% Ta", "family": "dipole layers between amorphous silica and largely crystalline hafnia", "design": {"dopant": "Y", "codopant": "Ta", "share": 25}, "added_cations_1e14_per_cm2": {"Ta": 1.81, "Y": 5.44}, "method": "Learned potentials made this structure. NEP89 quenched the two films, and PET-MAD relaxed them, and then, with every mass set to 25 u, melted the middle of the stack at 5000 K, held it at 3200 K for 4.5 ps, cooled it to 1400 K in 9 ps and then to 100 K, and relaxed it. r²SCAN at 500 eV (PAW, Γ point, dipole correction) then relaxed it for up to 12 steps, towards 0.12 eV/Å. Atoms tagged 0 stayed where the potentials put them, and those tagged 2 moved as one body. The undoped stacks' and crystalline oxides' values were calculated beforehand in the DFT code, with the same PAW files. A threshold shift is the vacuum step of a blank, which is the same stack with a layer of HfO₂, less this stack's.", "check_against_measurements": "This method missed its check: for six elements, differences between mean shifts were 0.32 V off, where 0.25 was allowed and predicting no change gives 0.44. That supports a large change's direction, and not its size. The other quantities are unchecked. Measured with Y alone, in other stacks: −0.14 V for 0.1 nm of its oxide, and −0.22 V for 0.7 nm (Zheng et al., IEEE Transactions on Electron Devices, 2022).", "limits": "There is no silicon channel, gate metal or fixed charge, and the layer was put at the interface by hand. The potentials have no explicit long-range electrostatics. PET-MAD's energies favour large dipoles more than r²SCAN's do, so it probably exaggerates differences between layers. The slab's free faces can set its gap. The melt's height is fixed by an assumed volume for each oxide, which the added thickness mostly repeats.", "note": "This is one small glass. Its step scatters from glass to glass by 0.6 to 1.2 V, depending on the layer, so only the mean of many is a prediction. A state's shares are as the DFT code divides it among the atoms, and another division would give other shares.", "zero_of_the_shifts": "The blank only adds HfO₂ to HfO₂, which should shift nothing, yet its vacuum step lies 0.26 ± 0.05 V from that of the stack with no layer, for an unknown cause. So the zero of these shifts is unsure by about that much, and those from the blank were mostly more negative than the measured ones. This layer's mean shift is negative from the blank and positive from the stack with no layer, so the calculation doesn't show which way it moves a threshold.", "threshold_shift_of_all_cells_V": {"mean": -0.205, "standard_error": 0.072, "cells": 128, "mean_from_the_stack_with_no_layer": 0.06}, "r2SCAN": {"vacuum_step_hafnia_less_silica_eV": -0.873, "slab_gap_eV": 3.811, "highest_filled_state_shares": {"O": 0.95, "Si": 0.0, "Hf": 0.04, "Y": 0.0, "Ta": 0.0}, "lowest_empty_state_shares": {"O": 0.35, "Si": 0.0, "Hf": 0.03, "Y": 0.03, "Ta": 0.57}, "threshold_shift_V": -0.492, "largest_force_left_eV_per_angstrom": 0.074, "dopants": {"Ta": {"effective_coordination_number": 4.67, "oxygen_bond_angstrom": 1.928, "share_of_its_oxygens_on_Si": 0.11, "share_of_its_oxygens_on_Hf": 0.44}, "Y": {"effective_coordination_number": 5.37, "oxygen_bond_angstrom": 2.286, "share_of_its_oxygens_on_Si": 0.38, "share_of_its_oxygens_on_Hf": 0.46}}, "Si_O_Si_bridges": 43, "oxygens_on_one_Si": 10, "O_O_bonds": 0}, "structure_from_the_learned_potentials": {"cell_angstrom": [10.5, 10.5, 29.0], "elements": "O O O O O Si Si O Si Si Si Si O O O O O O Si O O O Si O Si Si O Si Si O O O O O O Si O O O O Si O O O O Si Si Si O O O Si Si Si O O O O O O O Si O O O Si O O Si Si O O Hf O O O Hf Hf O O O O Hf O O Hf O O Hf O Hf O O O Hf O O O O O Hf Hf O O O O O O O Hf O O O O O O O Hf Hf Hf Hf O O O O O Hf O O Hf Hf O O Hf Hf O O Hf Hf O Hf Hf O O Y O O Y O O Y O O O Y Y Ta O O O O Ta O O O Y", "tags": "0001110111010010110000111011001110100011000101001010110000100111100011111221121121211121112222111222211222222112111211222111222222121121121112211111111111111111111111", "positions_angstrom": [[0.65, 7.372, 8.465], [7.923, 1.244, 8.694], [8.606, 9.774, 5.681], [3.024, 3.462, 13.32], [2.858, 9.913, 10.702], [7.879, 6.654, 9.859], [7.054, 9.508, 6.123], [8.899, 7.894, 9.941], [8.185, 2.785, 9.089], [5.187, 6.728, 11.474], [3.577, 5.791, 7.056], [6.413, 6.664, 15.273], [9.646, 9.429, 7.988], [1.666, 3.479, 5.129], [1.899, 8.345, 12.617], [0.365, 2.667, 7.227], [10.167, 6.497, 12.293], [1.784, 6.546, 10.806], [6.63, 6.561, 6.859], [2.725, 1.775, 6.75], [2.504, 6.864, 6.456], [7.392, 6.573, 8.303], [3.967, 3.999, 12.119], [1.09, 1.403, 11.105], [10.319, 2.367, 11.407], [6.426, 0.661, 8.431], [5.68, 0.739, 9.875], [9.412, 5.103, 11.854], [10.016, 9.482, 6.42], [9.395, 3.806, 5.356], [8.745, 5.354, 10.367], [6.719, 6.92, 10.978], [6.752, 1.237, 12.259], [0.58, 0.2, 6.237], [9.446, 2.515, 15.344], [1.262, 1.297, 7.24], [8.175, 3.65, 7.669], [7.003, 2.709, 5.43], [6.942, 3.07, 10.138], [4.333, 6.563, 10.123], [0.353, 3.848, 6.08], [1.536, 0.612, 8.669], [5.041, 6.431, 7.147], [4.796, 2.715, 11.566], [3.737, 4.37, 6.31], [3.229, 9.157, 12.105], [5.783, 1.675, 5.739], [3.136, 2.977, 5.745], [9.592, 1.661, 12.706], [4.432, 2.27, 5.012], [8.094, 0.312, 14.597], [7.929, 3.869, 6.082], [2.953, 5.724, 10.052], [1.487, 0.11, 10.192], [6.676, 9.743, 7.696], [6.801, 7.912, 5.954], [5.627, 1.62, 7.373], [6.175, 0.134, 5.297], [4.89, 5.376, 12.357], [0.434, 5.36, 6.697], [0.163, 8.031, 6.004], [10.174, 8.488, 9.18], [0.383, 9.426, 10.282], [8.377, 4.444, 12.86], [1.744, 9.318, 17.935], [0.928, 6.899, 6.91], [2.892, 5.455, 8.487], [7.207, 5.324, 5.972], [6.062, 1.93, 10.967], [1.299, 6.82, 12.353], [3.032, 4.326, 10.83], [3.812, 10.286, 13.085], [6.907, 2.807, 18.651], [1.593, 0.229, 21.975], [10.337, 8.334, 23.985], [6.802, 6.681, 20.302], [3.355, 7.96, 18.649], [3.34, 1.645, 22.459], [7.077, 7.427, 16.566], [10.345, 1.317, 20.349], [6.842, 0.275, 23.93], [7.446, 5.303, 15.328], [10.338, 6.894, 22.462], [5.414, 3.074, 14.266], [1.656, 1.723, 18.282], [8.721, 5.337, 19.876], [5.089, 8.008, 22.172], [6.928, 9.417, 20.022], [1.562, 0.215, 19.742], [8.6, 6.731, 18.464], [5.09, 9.482, 23.56], [8.6, 5.48, 21.976], [3.339, 0.276, 23.932], [8.586, 8.006, 22.174], [8.931, 5.816, 16.646], [3.404, 1.426, 20.229], [3.559, 2.912, 16.37], [6.836, 8.334, 23.988], [5.089, 2.76, 22.168], [6.841, 5.524, 23.931], [5.09, 4.231, 23.559], [1.524, 5.543, 19.837], [10.118, 7.513, 16.452], [10.342, 5.525, 23.935], [3.34, 5.526, 23.933], [3.34, 8.336, 23.986], [8.6, 0.228, 21.976], [1.592, 5.478, 21.976], [10.342, 0.274, 23.933], [6.819, 7.901, 18.589], [6.778, 2.602, 16.471], [8.59, 2.757, 22.173], [0.014, 4.242, 19.416], [0.171, 3.918, 11.922], [5.052, 6.73, 18.422], [1.589, 8.007, 22.175], [8.383, 4.243, 17.988], [5.273, 3.977, 16.015], [3.338, 6.896, 22.461], [6.837, 6.895, 22.462], [1.59, 9.481, 23.561], [3.389, 6.701, 20.358], [6.893, 4.197, 20.104], [3.171, 4.202, 19.611], [5.094, 0.232, 21.975], [10.341, 3.084, 23.983], [8.59, 9.48, 23.561], [6.838, 3.086, 23.985], [1.592, 2.757, 22.172], [1.592, 4.23, 23.56], [8.622, 0.144, 19.816], [3.342, 3.085, 23.985], [5.227, 3.994, 18.167], [5.091, 5.327, 19.843], [6.839, 1.647, 22.46], [3.292, 9.434, 20.016], [8.371, 9.436, 17.87], [8.593, 4.23, 23.56], [5.133, 10.495, 19.85], [6.868, 1.449, 20.308], [3.504, 2.593, 18.464], [10.341, 1.644, 22.459], [5.091, 5.481, 21.974], [10.343, 6.579, 20.428], [1.087, 4.059, 14.253], [5.344, 0.213, 15.157], [5.25, 1.392, 18.332], [3.668, 1.572, 14.421], [1.321, 1.603, 14.436], [10.379, 10.384, 16.153], [10.225, 2.885, 17.723], [1.819, 5.88, 13.523], [6.452, 7.689, 14.044], [10.322, 9.486, 19.439], [6.873, 0.351, 16.584], [6.095, 9.743, 13.428], [10.009, 0.976, 14.586], [1.894, 6.65, 18.273], [5.171, 9.218, 18.175], [0.023, 4.645, 16.231], [8.492, 1.503, 18.259], [10.346, 9.018, 17.465], [4.601, 8.177, 12.052], [5.007, 5.903, 15.574], [9.523, 2.67, 10.023], [7.508, 2.759, 13.894]]}, "structure_after_r2SCAN": {"cell_angstrom": [10.5, 10.5, 29.0], "elements": "O O O O O Si Si O Si Si Si Si O O O O O O Si O O O Si O Si Si O Si Si O O O O O O Si O O O O Si O O O O Si Si Si O O O Si Si Si O O O O O O O Si O O O Si O O Si Si O O Hf O O O Hf Hf O O O O Hf O O Hf O O Hf O Hf O O O Hf O O O O O Hf Hf O O O O O O O Hf O O O O O O O Hf Hf Hf Hf O O O O O Hf O O Hf Hf O O Hf Hf O O Hf Hf O Hf Hf O O Y O O Y O O Y O O O Y Y Ta O O O O Ta O O O Y", "tags": "0001110111010010110000111011001110100011000101001010110000100111100011111221121121211121112222111222211222222112111211222111222222121121121112211111111111111111111111", "positions_angstrom": [[0.65, 7.372, 8.465], [7.923, 1.244, 8.694], [8.606, 9.774, 5.681], [3.242, 3.667, 13.336], [2.957, 10.002, 10.686], [7.943, 6.708, 9.828], [7.054, 9.508, 6.123], [8.937, 7.96, 9.936], [8.223, 2.786, 9.066], [5.278, 6.843, 11.391], [3.577, 5.791, 7.056], [6.831, 6.983, 15.152], [9.646, 9.429, 7.988], [1.666, 3.479, 5.129], [2.003, 8.504, 12.616], [0.365, 2.667, 7.227], [10.306, 6.633, 12.195], [1.939, 6.719, 10.763], [6.63, 6.561, 6.859], [2.725, 1.775, 6.75], [2.504, 6.864, 6.456], [7.392, 6.573, 8.303], [4.137, 4.129, 12.087], [1.207, 1.488, 11.037], [10.459, 2.489, 11.302], [6.426, 0.661, 8.431], [5.703, 0.783, 9.885], [9.588, 5.216, 11.769], [10.016, 9.482, 6.42], [9.395, 3.806, 5.356], [8.832, 5.425, 10.321], [6.806, 7.028, 10.935], [6.907, 1.333, 12.19], [0.58, 0.2, 6.237], [9.901, 2.767, 15.208], [1.262, 1.297, 7.24], [8.175, 3.65, 7.669], [7.003, 2.709, 5.43], [6.992, 3.128, 10.099], [4.442, 6.644, 10.031], [0.353, 3.848, 6.08], [1.536, 0.612, 8.669], [5.041, 6.431, 7.147], [4.867, 2.768, 11.556], [3.737, 4.37, 6.31], [3.353, 9.28, 12.1], [5.783, 1.675, 5.739], [3.136, 2.977, 5.745], [9.774, 1.824, 12.629], [4.432, 2.27, 5.012], [8.432, 0.582, 14.575], [7.929, 3.869, 6.082], [3.05, 5.82, 10.024], [1.559, 0.145, 10.192], [6.676, 9.743, 7.696], [6.801, 7.912, 5.954], [5.627, 1.62, 7.373], [6.175, 0.134, 5.297], [5.046, 5.498, 12.283], [0.434, 5.36, 6.697], [0.163, 8.031, 6.004], [10.225, 8.524, 9.184], [0.464, 9.448, 10.286], [8.639, 4.537, 12.838], [2.221, 9.695, 17.764], [0.928, 6.899, 6.91], [2.892, 5.455, 8.487], [7.207, 5.324, 5.972], [6.133, 1.995, 10.937], [1.428, 6.98, 12.299], [3.156, 4.444, 10.835], [3.992, 10.398, 13.059], [7.388, 3.188, 18.431], [2.114, 0.641, 21.759], [10.859, 8.746, 23.77], [7.336, 7.064, 20.097], [3.867, 8.344, 18.427], [3.862, 2.058, 22.243], [7.515, 7.831, 16.376], [10.842, 1.724, 20.101], [7.363, 0.688, 23.714], [7.862, 5.65, 15.214], [10.86, 7.306, 22.246], [5.714, 3.35, 14.081], [2.155, 2.082, 18.097], [9.231, 5.716, 19.678], [5.61, 8.421, 21.956], [7.415, 9.805, 19.853], [2.053, 0.581, 19.532], [9.122, 7.103, 18.252], [5.611, 9.894, 23.344], [9.122, 5.892, 21.76], [3.861, 0.688, 23.716], [9.108, 8.418, 21.958], [9.399, 6.138, 16.45], [3.912, 1.817, 20.041], [3.972, 3.225, 16.228], [7.357, 8.747, 23.772], [5.611, 3.172, 21.952], [7.362, 5.937, 23.715], [5.611, 4.644, 23.343], [2.028, 5.947, 19.631], [10.595, 7.814, 16.234], [10.864, 5.937, 23.72], [3.861, 5.939, 23.717], [3.862, 8.748, 23.77], [9.122, 0.641, 21.76], [2.113, 5.891, 21.76], [10.863, 0.686, 23.717], [7.349, 8.282, 18.412], [7.183, 2.92, 16.233], [9.112, 3.17, 21.957], [0.522, 4.64, 19.221], [0.349, 4.053, 11.718], [5.569, 7.133, 18.236], [2.11, 8.419, 21.959], [8.865, 4.595, 17.813], [5.66, 4.29, 15.808], [3.86, 7.309, 22.245], [7.359, 7.308, 22.246], [2.112, 9.894, 23.345], [3.888, 7.115, 20.138], [7.377, 4.58, 19.896], [3.669, 4.609, 19.423], [5.616, 0.645, 21.759], [10.863, 3.497, 23.767], [9.112, 9.892, 23.345], [7.36, 3.498, 23.769], [2.114, 3.169, 21.956], [2.114, 4.643, 23.344], [9.121, 0.516, 19.613], [3.864, 3.497, 23.769], [5.7, 4.37, 17.965], [5.595, 5.715, 19.635], [7.36, 2.06, 22.244], [3.822, 9.828, 19.783], [8.871, 9.765, 17.738], [9.115, 4.643, 23.344], [5.639, 10.889, 19.663], [7.368, 1.85, 20.096], [3.984, 2.976, 18.302], [10.863, 2.056, 22.243], [5.612, 5.894, 21.758], [10.851, 6.985, 20.205], [1.274, 4.183, 14.152], [5.666, 0.485, 15.021], [5.727, 1.773, 18.14], [3.977, 1.8, 14.326], [1.648, 1.748, 14.253], [10.803, 10.632, 16.056], [10.695, 3.195, 17.601], [1.961, 6.023, 13.434], [6.819, 7.928, 13.863], [10.823, 9.846, 19.302], [7.172, 0.602, 16.488], [6.275, 9.908, 13.303], [10.347, 1.163, 14.489], [2.394, 7.055, 18.053], [5.738, 9.641, 17.938], [0.452, 4.927, 16.101], [8.941, 1.849, 18.043], [10.824, 9.264, 17.341], [4.683, 8.264, 11.998], [5.418, 6.242, 15.463], [9.586, 2.694, 9.952], [7.791, 2.817, 13.838]]}, "run_times": ["melt and quench of 2 cells with the learned potential PET-MAD, 64 runs (166 atoms): 3,038 to 5,411 s each on 4 vCPUs (AMD EPYC).", "r²SCAN relaxation, 128 runs (166 atoms): 117 to 782 s each on 16 vCPUs (AMD EPYC, Intel Xeon).", "HSE06 single point, 4 runs (166 atoms): 373 to 841 s each on 16 vCPUs (AMD EPYC, Intel Xeon)."]}